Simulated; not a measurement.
{"formula": "BaLa4Cr4TiO15", "space_group": "Cmmm", "property": "refractive index and optical absorption", "method": {"name": "r²SCAN+U by independent particles, moved to HSE06's gap, without excitons, local fields, phonons or spin–orbit coupling", "program": "dft", "known_error": "We have no test on magnets, and in our tests on 54 other crystals with direct gaps over 1.2 eV, it missed the refractive index measured below the gap by 3% on average."}, "notes": ["In a magnet one shift for all transitions is crude, and those within an ion's own shell, which colour many such crystals, are missing. r²SCAN+U misplaces the f levels of La, so the transitions from or to them are unreliable.", "The onsets share the error of HSE06's gap. In our tests on 44 magnetic insulators of 3d metals, HSE06 missed the measured gap, mostly an edge of absorption, by 0.7 eV on average, and was usually too wide.", "The remaining notes are on the crystal's structure and ground state.", "In our tests on oxides, the gap in r²SCAN with a U missed measured ones by 0.5 eV on average, and was about as often too wide as too narrow.", "r²SCAN+U can choose the wrong magnetic order, or give one to a crystal that really has none."], "structure": {"cell": {"a": 5.537, "b": 27.493, "c": 3.899}, "sites": [["Ba", "2a", 0, 0, 0], ["La", "4i", 0, 0.1997, 0], ["La", "4i", 0, 0.3969, 0], ["Cr", "4j", 0, 0.101, 0.5], ["Cr", "4j", 0, 0.2994, 0.5], ["Ti", "2c", 0.5, 0, 0.5], ["O", "2b", 0.5, 0, 0], ["O", "4f", 0.25, 0.25, 0.5], ["O", "4i", 0, 0.1049, 0], ["O", "4i", 0, 0.3004, 0], ["O", "8q", 0.2375, 0.4478, 0.5], ["O", "8q", 0.2498, 0.3492, 0.5]], "relaxed_in": "r²SCAN+U (U = 1 eV on Cr and 1.4 eV on Ti)", "starting_structure": "a calculated one from the Materials Project"}, "values": {"refractive_index_at_long_wavelengths": 2.26, "electronic_permittivity": 5.09, "refractive_index_at_589_nm": 2.33, "refractive_index_at_589_nm_by_polarisation": {"along a": 2.33, "along b": 2.34, "along c": 2.31}, "birefringence_at_long_wavelengths": 0.02, "birefringence_at_589_nm": 0.028, "abbe_number": 23, "onset_of_direct_absorption_at_1_per_μm_eV": 3.48, "onset_above_band_gap_eV": 0.19, "onset_of_direct_absorption_at_10_per_μm_eV": 3.95, "direct_absorption_at_589_nm_per_μm": 0, "efficiency_of_an_ideal_solar_cell_0.5_μm_thick_by_direct_absorption_percent": 1.6}, "ground_state": {"method": "r²SCAN+U", "program": "dft", "energy_above_hull_meV_per_atom": 29, "magnetic_order": "antiferromagnetic"}, "notes_on_the_results": {"notes": ["Every transition is moved up by 1.15 eV, which makes the least direct gap 3.30 eV, as in HSE06. That is also its band gap, to within 0.02 eV. The calculated cell, of 50 atoms, is nearly 10 copies of a smaller one, whose bands it folds together, so the least direct gap here may be an indirect gap of that smaller cell.", "The transition across r²SCAN+U's least direct gap is weak: its Kane energy 2|p|²/m is 0.01 eV, as a mean over polarisations (0.00 along a, 0.03 along b and 0.00 along c). The first transition at that point whose mean Kane energy is 1 eV or more lies 2.09 eV higher.", "Some polarisation reaches 1 per μm at 3.46 eV, and at 3.62 eV all of them do, a spread of 0.15 eV. By axis, it is first reached at 3.47 eV along a, 3.46 eV along b and 3.62 eV along c.", "Up to 10 eV, the mean ε₂, smoothed by 0.1 eV, has peaks of 1.4 at 4.1 eV, 2.3 at 5.1 eV, 6.8 at 6.9 eV and 7.3 at 9.4 eV."]}, "run_times": {"this_property": ["HSE06 single point with band energies (50 atoms, 15 k-points, bands at 7 k-points, spin-polarised): 76 s on 32 vCPUs (AMD EPYC).", "r²SCAN+U single point with independent-particle optics (50 atoms, 60 k-points, 30-point k-mesh for the optics, 502 bands, k·p interpolation between the k-points, spin-polarised): 4.2 min on 16 vCPUs (AMD EPYC).", "r²SCAN+U single point with independent-particle optics (50 atoms, 60 k-points, 1 k-point for the optics, 224 empty bands, spin-polarised): 93 s on 16 vCPUs (AMD EPYC).", "Together these used 2.2 vCPU-hours."]}}